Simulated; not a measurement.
{"formula": "Ac3Ni2MnO9", "space_group": "P-3m1", "property": "electric field gradients and quadrupole couplings", "method": {"name": "r²SCAN+U (U = 2.4 eV on Ni and 1.7 eV on Mn)", "program": "our DFT code", "known_error": "In our tests on 74 crystals, none a known magnet or with a U, 83 quadrupole couplings lay typically 10% from the measured ones, but small ones can be far off, and in four salts with nearly degenerate d orbitals Fe's Mössbauer splittings were mostly 1.6 to 3 times too large."}, "notes": ["The gradients are for atoms at rest. Vzz is the tensor's principal value of largest size. A coupling is the size of eQVzz/h, for the isotope's tabulated quadrupole moment Q (Stone, IAEA, INDC(NDS)-0833, 2021). A site's number counts its element's sites in the structure's order.", "The gradient at Ni is less sure than the known error says. In our repeats of gradients over 0.3 × 10²¹ V/m² that passed our other checks, our DFT code's and VASP's sizes differed by over a quarter at 17 of 48 sites of Ni and 12 of 44 of Ir, against 4% of all others.", "We haven't compared a gradient at Ac1 and Ac2 with measurement, so the known error doesn't cover it.", "The gradients are those of the magnetic state, whose order, uneven filling of the orbitals or slight distortion can give a site a gradient or an asymmetry that the structure's symmetry forbids. Where it makes a site's atoms differ, the largest is given. An NQR line leaves out the hyperfine field of that order, which would split it.", "The values leave out spin–orbit coupling.", "The remaining notes are on the crystal's structure and ground state.", "r²SCAN+U can choose the wrong magnetic order, or give one to a crystal that really has none."], "caution": "The crystal's structure or ground state is in some doubt; see the notes after the results.", "values": {"sites": {"Ni": {"Vzz_1e21_V_per_m2": -0.14, "asymmetry": 0.0, "isotope": "61Ni", "quadrupole_coupling_size_MHz": 0.562, "highest_NQR_line_MHz": 0.281}, "Mn": {"Vzz_1e21_V_per_m2": -0.1, "asymmetry": 0.0, "Vzz_axis": "along c", "isotope": "55Mn", "quadrupole_coupling_size_MHz": 0.798, "highest_NQR_line_MHz": 0.239}, "Ac1": {"Vzz_1e21_V_per_m2": 2.57, "asymmetry": 0.0}, "Ac2": {"Vzz_1e21_V_per_m2": -0.75, "asymmetry": 0.0}, "O1": {"Vzz_1e21_V_per_m2": 10.8, "asymmetry": 0.01, "isotope": "17O", "quadrupole_coupling_size_MHz": 6.69, "highest_NQR_line_MHz": 2.01}, "O2": {"Vzz_1e21_V_per_m2": 8.81, "asymmetry": 0.01, "isotope": "17O", "quadrupole_coupling_size_MHz": 5.45, "highest_NQR_line_MHz": 1.64}}}, "structure": {"cell": {"a": 5.541, "c": 6.801}, "sites": [["Ni", "2d", "1/3", "2/3", 0.3316], ["Mn", "1a", 0, 0, 0], ["Ac", "1b", 0, 0, 0.5], ["Ac", "2d", "1/3", "2/3", 0.8274], ["O", "3f", 0.5, 0, 0.5], ["O", "6i", 0.1625, 0.8375, 0.1619]], "relaxed_in": "r²SCAN+U (U = 2.4 eV on Ni and 1.7 eV on Mn)", "starting_structure": "a calculated one from the Alexandria database"}, "ground_state": {"method": "r²SCAN+U", "program": "our DFT code", "energy_above_hull_meV_per_atom": 9, "magnetic_order": "ferromagnetic"}, "notes_on_the_results": {"notes": ["By Löwdin's projections, Mn's d orbitals hold 5.00 electrons, and dxy + dx²−y² − (dxz + dyz)/2 − dz² is 0.00, with z along the axis of Vzz. These counts move charge from anions to cations, so they compare only between sites with like neighbours, and to about 0.03 electron. A positive imbalance makes Vzz more positive, but uneven p orbitals, which aren't counted, often outweigh it.", "At Ni, Ac1, Ac2, O1 and O2, a coarser mesh of k-points may change the gradient by up to a quarter, or by 0.04 × 10²¹ V/m² where it is small.", "The remaining notes are on the crystal's structure and ground state.", "The electrons with a U may settle in several states, and this is the lowest that a search found in this cell.", "The crystal comes out as a metal with its U, which suits insulators: a U favours moments, and an order of charges or orbitals that would open a gap can be missed."]}, "run_times": {"this_property": ["Our DFT code, r²SCAN+U single point with electric field gradients, 2 runs (15 atoms, spin-polarised): 29 s (1,152 k-points) and 44 s (486 k-points) on 16 vCPUs.", "Our DFT code, r²SCAN+U single point (15 atoms, 486 k-points, spin-polarised): 43 s on 16 vCPUs (Intel Xeon).", "Together these used 31 vCPU-minutes."]}}